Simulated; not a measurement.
{"formula": "CaEuV2O8", "space_group": "I-4m2", "property": "magnetic ground state among collinear orders", "method": {"name": "r²SCAN", "program": "dft", "known_error": "On compounds whose moments are Eu's in our tests, it told rightly whether a magnet has a net moment or is an antiferromagnet in 40 of 65, gave a net moment to 25 of the 51 antiferromagnets, and gave moments to all 6 that have no magnetic order. Its competing phases and elements may have used any of our builds. Put on one zero, their energies agreed within 0.13 meV per atom in nine of ten, but about one magnetic run in fifty ended in another state."}, "notes": ["The moments are spins alone, and a site's is that within a sphere whose radius is about 0.4 of its atom's shortest bond.", "A label such as V1 counts that element's sites, in the structure's order.", "The polarisation is averaged over about 0.1 eV.", "r²SCAN can make the volume of a compound of divalent Eu 5% too small. It also binds trivalent Eu too weakly, by about 0.6 eV for each Eu atom beyond its usual error, in our test against measurement.", "r²SCAN can choose the wrong magnetic order in a metal."], "caution": "Some of these results are doubtful; see the notes after them.", "structure": {"cell": {"a": 7.239, "c": 6.371}, "sites": [["Ca", "2a", 0, 0, 0], ["Eu", "2c", 0, 0.5, 0.25], ["V", "2b", 0, 0, 0.5], ["V", "2d", 0, 0.5, 0.75], ["O", "8i", 0.1859, 0, 0.6645], ["O", "8i", 0.3193, 0, 0.0778]], "relaxed_in": "r²SCAN", "starting_structure": "a guess, made by putting other elements into another crystal's structure, and relaxing or resizing it with learned potentials"}, "values": {"magnetic_order": "ferromagnetic", "kind_of_order_is_decided_in_this_method": false, "net_moment_μB_per_formula_unit": 5.0, "magnetisation_T": 0.35, "site_moments_μB": {"Eu": 5.88, "V1": 0.06, "V2": 0.06, "O1": -0.13, "O2": [-0.12, -0.15]}, "spin_polarisation_at_fermi_level_percent": 100, "whole_band_gap_of_the_insulating_spin_eV": 3.88, "list_of_orders": [{"order": "parallel spins with another filling of the orbitals", "energy_meV_per_magnetic_atom": -53}, {"order": "spins opposed in half of the Eu–Eu pairs at 6.03 Å and none at 6.37 Å", "energy_meV_per_magnetic_atom": -5.8}, {"order": "spins opposed in all of the Eu–Eu pairs at 6.03 Å and none at 6.37 Å", "energy_meV_per_magnetic_atom": -5.5}, {"order": "spins opposed in half of the Eu–Eu pairs at 6.03 Å and all at 6.37 Å", "energy_meV_per_magnetic_atom": -4.5}, {"order": "parallel spins", "energy_meV_per_magnetic_atom": 0}]}, "ground_state": {"method": "r²SCAN", "program": "dft", "energy_above_hull_meV_per_atom": 115}, "notes_on_the_results": {"notes": ["By their coarse meshes of k-points, the list's energies can be several meV off.", "Its Eu has a moment of about 6 μB, which marks it as trivalent, or nearly so. The real trivalent ion has no moment in its ground state, since its orbital moment, which is left out here, cancels its spin. r²SCAN also puts its one empty majority-spin 4f level at or just above the Fermi level, which closes any real gap or makes it far too narrow.", "The magnetic order is undecided, since the states that were compared may fill their orbitals differently. The values are for the one that ends lowest.", "This is the lowest state found from 25 collinear starts. The list's distances and energies, per Eu, are from rougher runs with fewer k-points, on one structure close to the final one. With the two compared states relaxed and with the full k-points, the best other state lies 42 meV per Eu higher.", "In our runs on such 4f spins, the parallel order and the best opposed one mostly lie within a few meV, so a difference this large probably comes from another filling of the 4f orbitals. So the order is in doubt.", "A distortion to a lower symmetry shifts atoms by up to 0.02 Å, which is averaged out in the structure that is given. Before that averaging, Eu has 8 O at 2.33 to 2.49 Å.", "It is a half-metal, with its gap in the minority spin. r²SCAN puts europium's filled 4f states too high, which often closes a gap, and then makes its magnetic order and spin polarisation unreliable. In that functional the crystal's electrons nearly fill whole bands, so the real one may well be a semiconductor."]}}